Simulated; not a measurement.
{"formula": "Ba2AlNbO6", "space_group": "Fm-3m", "property": "point defect", "of": {"defect": "Nb on Al's site"}, "method": {"name": "HSE06 supercell at one k-point, with the atoms held where r²SCAN left them after a search in PBEsol, and corrected for its size", "program": "VASP 6.6.1, with our DFT code for the band gap and the permittivities, and pydefect 0.10.1 for the correction"}, "notes": ["Each charge's spin was chosen at a k-point that splits degenerate levels, and in PBEsol unless another came close there, so a higher one may be the true one. Only the nearest neighbours are listed, so longer bonds may be left out.", "The remaining notes are on the crystal's structure and ground state.", "In a wide-gap oxide of Ti, V, Nb, Ta, Mo or W, the gap in r²SCAN is typically 0 to 15% below the measured edge of absorption, by our tests."], "caution": "Some of these results are doubtful; see the notes after them.", "values": {"host_band_gap_eV": 4.49, "stable_charges": null, "transition_levels": [{"charges": "+2/+1", "above_valence_band_eV": 3.51, "below_conduction_band_eV": 0.97}, {"charges": "+1/0", "above_valence_band_eV": 3.7, "below_conduction_band_eV": 0.78}, {"charges": "0/-1", "above_valence_band_eV": 3.81, "below_conduction_band_eV": 0.68}, {"charges": "-1/-3", "above_valence_band_eV": null, "below_conduction_band_eV": null}]}, "structure": {"cell": {"a": 7.976}, "sites": [["Ba", "8c", 0.25, 0.25, 0.25], ["Al", "4a", 0, 0, 0], ["Nb", "4b", 0.5, 0.5, 0.5], ["O", "24e", 0.2476, 0, 0]], "relaxed_in": "r²SCAN", "starting_structure": "a calculated one from the Alexandria database"}, "ground_state": {"method": "r²SCAN", "program": "our DFT code", "energy_above_hull_meV_per_atom": 10, "magnetic_order": "none"}, "notes_on_the_results": {"notes": ["Charges from +2 to −4 were calculated, in a supercell of 60 atoms whose images lie 9.8 Å apart. There, at one mean-value k-point, away from Γ, VASP relaxed 27 defect structures with PBEsol, and then, with r²SCAN, the best at each charge that the defect held. A relaxation stops, often at its first step in the second functional, once it is predicted to gain under 4 meV more in the first or 8 meV in the second, and that gain is counted. One that runs out of steps may have up to 50 meV left. The size correction (after Kumagai and Oba) uses a static permittivity of 28.", "VASP then ran HSE06 on seven of the defect's structures and on the perfect cell, with the atoms held. Those are the states that were stable in r²SCAN or might become so, with any other spin that lay lowest in PBEsol but that neither of the two could hold, and the hybrid hasn't tested any other charge. The valence-band top is the perfect cell's highest level, moved by r²SCAN's step from its k-point to the true top, and the gap of 4.5 eV is HSE06's by our DFT code.", "The study in r²SCAN has these doubts. At a charge of −2, but for the move of the conduction-band bottom to HSE06's, electrons are bound hardly more deeply than in the perfect crystal, if at all, and may lie on the host. So that charge isn't counted. Whether a charge more negative than −1 is stable isn't known, since that turns on an energy that this method can't give. The hybrid ran only on its structures, so a level beside a charge of −2 isn't settled here either.", "A carrier is widely spread in the hybrid. In so small a cell its exchange with itself and the size correction then make its level too deep, so that isn't settled.", "As the Fermi level rises through the gap, the defect's charge seems to go from +2 to +1, then 0, then −1, then −3. (+2/+1) lies 3.51 eV above the valence-band top and 0.97 eV below the conduction-band bottom. (+1/0) lies 3.70 eV above the valence-band top and 0.78 eV below the conduction-band bottom. (0/−1) lies 3.81 eV above the valence-band top and 0.68 eV below the conduction-band bottom. (−1/−3) isn't settled, and came out 4.25 eV above the valence-band top and 0.24 eV below the conduction-band bottom. It takes more than one electron at once, but there the charge −2 lies 0.05 eV higher, so near that a negative U isn't shown.", "Counting from the valence-band top, the study from r²SCAN's energies, in the same gap, has (+2/+1) at 3.59 eV; (+1/0) at 3.66 eV; (0/−1) at 3.73 eV; (−1/−2) at 4.18 eV; (−2/−3) at 4.26 eV; (−3/−4) at 4.27 eV. Not all of that study's levels are settled.", "At a charge of +2, it has 6 O at 1.99 Å, where Al had 6 O at 1.97 Å. At a charge of +1, with one unpaired electron and 62% of the atoms' spin on one Nb, it has 6 O at 2.00 to 2.04 Å, where Al had 6 O at 1.97 Å. At a charge of 0, with two unpaired electrons and 51% of the atoms' spin on one Nb, it has 6 O at 2.04 Å, where Al had 6 O at 1.97 Å. At a charge of −1, with three unpaired electrons and 44% of the atoms' spin on one Nb, it has 6 O at 2.06 Å, where Al had 6 O at 1.97 Å. At a charge of −3, with one unpaired electron and 65% of the atoms' spin on four Nb, it has 6 O at 2.05 Å, where Al had 6 O at 1.97 Å.", "At a charge of −3, HSE06 leaves a force of 1.3 eV/Å, net of any in the perfect cell, on an atom, so that state might gain up to some tenths of an eV by relaxing. At a charge of −3 a carrier has a wide orbital, which in so small a cell gains up to 0.17 eV too much by exchange with itself, so it may be bound that much less.", "Where Nb has a partly filled d or f shell, its levels are less sure, since its structures and spins come from semilocal functionals, and a hybrid too can misplace such a shell. That near the conduction-band bottom, and at so high a charge, (−1/−3) may not lie in the gap at all, given the error of the correction for the cell's size.", "The charges +1 and 0 are stable by 0.10 eV at most, which is within this method's error, so they may not all be stable. In such a compound of Nb, HSE06's gap may be too wide as well as too narrow, and the levels' depths err with it."], "on_the_method": {"known_error": "This sort of defect wasn't checked systematically, but donors' levels deeper than 0.1 eV were 0.3 eV from measured ones on average, and anion vacancies' 0.5 eV."}}, "run_times": {"this_property": ["Our DFT code, r²SCAN single point (10 atoms, 4×4×4 k-mesh): 4 s on 4 vCPUs (AMD EPYC).", "Our DFT code, HSE06 single point (10 atoms, 4×4×4 k-mesh): 10 s on 16 vCPUs (AMD EPYC).", "Our DFT code, r²SCAN single point with band energies (10 atoms, 5×5×5 k-mesh, bands at 4 k-points): 6 s on 4 vCPUs (AMD EPYC).", "Our DFT code, r²SCAN DFPT Γ-point phonons, permittivity and Born charges with their ground state (10 atoms, 4×4×4 k-mesh, further k-points of its own for the field's response): 22 s on 4 vCPUs (AMD EPYC).", "pydefect, finite-size charge corrections, 33 runs: 2 to 3 s each on 4 vCPUs, summing to 69 s.", "Its runs, timed or not, include those on the perfect crystal, and the semilocal search for the defect's structures."]}}